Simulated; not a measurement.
{"material": "amorphous Al₅₀La₅₀ oxide", "family": "amorphous high-κ oxides", "design": {"base": "Al", "second": "La", "second_percent": 50, "third": null, "third_percent": 0, "fourth": null, "fourth_percent": 0, "nitrogen": 0}, "nominal_atomic_percent": {"Al": 20.0, "La": 20.0, "O": 60.0}, "method": "One cell of this glass, which learned potentials quenched from the melt and DFT then relaxed. One cell's values scatter about the glass's. Springs kept the hot anions from pairing. So fast a quench leaves more disorder than a real glass has, and the composition may really crystallise or unmix. VASP then calculated the cells in r²SCAN+rVV10 at one k-point, without spin. A cell counts as relaxed if no force is over 0.15 eV/Å. A learned potential proposes how the ions follow a strain or a field, and directions in which it slides are pinned. That can leave one cell's modulus a fifth too high. The moduli are Voigt's averages, an upper bound. Neighbours are counted within 1.32 times the cation's usual distance to its three nearest anions, and their means are over the cations. The mean bond length averages each kind of bond's median. The formation energy is from the elements' crystals and molecules, whose runs had their own cutoff and k-meshes, with no correction. The electrons' responses are plain r²SCAN's. The spectrum is of independent electrons on a finer mesh, with the empty bands raised by HSE06's shift. Tauc's line is fitted where α is 30,000 to 200,000 per cm, and no gap is given where it ends well below the cells' lowest transitions. The index is at 633 nm, from ε∞ in a finite field, with that spectrum's dispersion.", "check_against_measurements": {"summary": "Against measurements on dense films and bulk glasses of oxides and oxynitrides, this method's mean error, and its root-mean-square error in a change, were: density 1% low and 5% (45 cases); Young's modulus 18% low and 21% (29 cases); index 1% high and 3% (34 cases); dielectric constant κ 3% low and 37% (76 cases); Tauc gap 13% low and 23% (31 cases, and 1 with no value). Over amorphous materials of all sorts, they were 1% high and 2% for 50 bond lengths, and 1% high and 13% for 53 coordination numbers. No formation energy or thermal conductivity was compared.", "properties": {"density": {"bar": "met", "least_change_taken_as_resolved": "12%"}, "Young's modulus": {"bar": "missed, with an error in a change of 21% (23% among films), against a bar of 11% and 64% for predicting no change", "least_change_taken_as_resolved": "26%"}, "refractive index": {"bar": "missed, with an error in a change of 4.1% among films, against a bar of 3.5% and 19% for predicting no change", "least_change_taken_as_resolved": "7%"}, "dielectric constant κ": {"bar": "missed, with an error in a change of 37% (45% among films), against a bar of 15% and 90% for predicting no change", "least_change_taken_as_resolved": "57%"}, "Tauc gap": {"bar": "missed, with an error in a change of 23%, against a bar of 9% and 39% for predicting no change", "least_change_taken_as_resolved": "26%"}, "mean bond length": {"bar": "missed, with an error in a change of 2.7% among films, against a bar of 2% and 22% for predicting no change", "least_change_taken_as_resolved": "4%"}, "mean coordination number": {"bar": "missed, with an error in a change of 13% (15% among films), against a bar of 10% and 69% for predicting no change", "least_change_taken_as_resolved": "17%"}}}, "known_limit": "In the comparison with measurements, five of nine films with much La or Zr had a calculated κ of 1.6 to 1.8 times the measured one, though two of LaLuO₃ had a third too little. So a rise in κ that comes from adding either may not be real.", "atoms_in_the_cell": {"Al": 20, "La": 20, "O": 60}, "density_g_per_cm3": 5.025, "youngs_modulus_gpa": 100.255, "mean_coordination": 5.65, "mean_bond_length_angstrom": 2.233, "formation_energy_ev_per_atom": -3.516, "static_dielectric_constant": 17.993, "refractive_index": 1.898, "tauc_gap_ev": 5.637, "bulk_modulus_gpa": 92.082, "shear_modulus_gpa": 38.018, "electronic_dielectric_constant": 3.519, "hse06_gap_between_levels_at_gamma_ev": 5.385, "failures": [], "structure_from_the_learned_potential": {"cubic_cell_side_angstrom": 11.213, "positions_angstrom": {"Al": [[1.088, 1.327, 3.535], [9.647, 2.094, 8.884], [3.144, 7.524, 3.958], [4.305, 1.147, 8.422], [9.623, 6.133, 6.682], [2.864, 9.0, 7.422], [5.106, 7.143, 7.614], [4.756, 4.301, 8.835], [10.141, 10.549, 10.66], [2.25, 10.691, 9.953], [7.715, 4.987, 2.322], [6.202, 6.345, 10.483], [0.189, 3.979, 9.616], [7.674, 4.315, 8.303], [3.507, 2.778, 5.266], [2.836, 4.847, 3.027], [5.096, 4.097, 0.702], [6.428, 9.843, 2.123], [5.186, 7.005, 2.276], [9.369, 10.698, 6.889]], "La": [[0.38, 8.056, 9.145], [1.224, 9.651, 1.743], [9.283, 7.91, 1.128], [6.005, 5.09, 5.143], [1.912, 5.321, 6.765], [10.929, 6.019, 3.704], [8.036, 8.081, 8.612], [7.514, 8.287, 4.937], [1.13, 1.111, 7.044], [6.414, 2.039, 3.005], [7.225, 1.593, 10.893], [2.915, 2.021, 0.378], [9.299, 3.125, 5.342], [6.753, 1.411, 6.842], [9.331, 11.16, 3.241], [4.062, 10.54, 4.885], [2.216, 5.731, 0.201], [0.402, 8.992, 5.413], [5.077, 9.637, 10.579], [10.533, 3.105, 1.349]], "O": [[10.873, 5.057, 6.031], [4.398, 8.525, 6.825], [3.365, 4.456, 4.635], [9.5, 1.288, 7.097], [6.371, 4.927, 9.373], [2.63, 1.478, 4.401], [10.159, 10.238, 1.183], [7.639, 3.971, 3.781], [7.672, 7.142, 10.851], [6.608, 6.934, 6.751], [1.705, 7.708, 7.27], [2.564, 9.137, 3.676], [5.291, 8.619, 1.575], [10.028, 7.724, 7.271], [8.573, 1.733, 1.781], [0.049, 2.759, 8.347], [9.388, 5.39, 1.949], [2.657, 0.956, 9.078], [4.557, 0.482, 6.818], [4.266, 5.561, 7.663], [5.86, 10.9, 3.396], [6.709, 6.309, 2.901], [5.122, 6.026, 0.622], [9.573, 8.967, 10.105], [1.807, 6.709, 4.744], [9.315, 9.904, 5.268], [0.432, 10.945, 3.887], [11.0, 10.309, 7.417], [7.932, 2.631, 8.766], [0.841, 7.625, 0.321], [9.412, 0.724, 9.98], [0.901, 5.541, 9.175], [4.903, 7.547, 4.173], [7.929, 1.345, 4.746], [2.242, 10.26, 6.381], [3.37, 6.507, 2.486], [7.299, 3.894, 6.616], [1.183, 1.377, 1.787], [9.866, 3.428, 10.324], [7.913, 9.124, 2.746], [10.952, 2.411, 3.905], [6.764, 10.68, 0.627], [1.211, 4.806, 2.357], [5.518, 7.536, 9.306], [2.524, 2.972, 6.707], [10.849, 8.173, 3.086], [8.876, 5.541, 8.149], [5.495, 0.365, 9.451], [2.869, 9.292, 9.144], [8.799, 6.407, 5.116], [5.011, 2.734, 8.214], [5.195, 2.208, 0.689], [3.757, 3.926, 1.874], [7.8, 10.152, 7.469], [6.832, 4.047, 1.141], [0.623, 10.42, 10.315], [3.103, 10.727, 0.267], [1.204, 3.615, 11.034], [3.98, 4.191, 10.399], [5.249, 2.611, 5.029]]}}, "structure_relaxed_by_dft": {"cubic_cell_side_angstrom": 11.223, "positions_angstrom": {"Al": [[1.105, 1.327, 3.53], [9.633, 2.092, 8.892], [3.136, 7.499, 3.973], [4.319, 1.15, 8.432], [9.608, 6.153, 6.679], [2.888, 9.019, 7.427], [5.101, 7.163, 7.629], [4.75, 4.303, 8.829], [10.15, 10.544, 10.662], [2.255, 10.699, 9.969], [7.73, 4.975, 2.283], [6.171, 6.351, 10.499], [0.182, 3.982, 9.602], [7.672, 4.34, 8.315], [3.524, 2.803, 5.263], [2.823, 4.842, 3.028], [5.093, 4.083, 0.703], [6.425, 9.84, 2.163], [5.164, 6.997, 2.283], [9.386, 10.693, 6.913]], "La": [[0.411, 8.067, 9.154], [1.229, 9.614, 1.727], [9.221, 7.935, 1.171], [6.066, 5.169, 5.115], [1.896, 5.324, 6.768], [10.907, 5.999, 3.703], [8.057, 8.025, 8.648], [7.551, 8.437, 5.082], [1.143, 1.112, 7.072], [6.445, 2.046, 3.034], [7.235, 1.601, 10.916], [2.922, 2.009, 0.382], [9.33, 3.119, 5.368], [6.747, 1.448, 6.829], [9.375, 11.183, 3.226], [4.024, 10.579, 4.869], [2.241, 5.716, 0.197], [0.419, 8.996, 5.406], [5.084, 9.661, 10.616], [10.56, 3.118, 1.34]], "O": [[10.845, 5.067, 6.026], [4.417, 8.546, 6.817], [3.367, 4.476, 4.639], [9.446, 1.27, 7.128], [6.359, 4.958, 9.365], [2.652, 1.498, 4.383], [10.167, 10.231, 1.176], [7.715, 3.983, 3.765], [7.641, 7.143, 10.892], [6.613, 6.937, 6.782], [1.734, 7.719, 7.276], [2.568, 9.12, 3.689], [5.291, 8.62, 1.592], [10.038, 7.745, 7.258], [8.601, 1.747, 1.776], [0.002, 2.781, 8.307], [9.399, 5.41, 1.914], [2.671, 0.962, 9.102], [4.564, 0.49, 6.824], [4.246, 5.583, 7.678], [5.866, 10.895, 3.446], [6.678, 6.255, 2.852], [5.073, 6.021, 0.612], [9.586, 8.951, 10.12], [1.768, 6.704, 4.745], [9.389, 9.954, 5.268], [0.473, 10.944, 3.871], [11.019, 10.329, 7.449], [7.926, 2.656, 8.784], [0.969, 7.648, 0.281], [9.403, 0.704, 9.973], [0.889, 5.55, 9.161], [4.896, 7.487, 4.182], [7.945, 1.34, 4.745], [2.24, 10.278, 6.398], [3.343, 6.504, 2.482], [7.329, 3.927, 6.62], [1.167, 1.404, 1.782], [9.879, 3.406, 10.326], [7.909, 9.134, 2.809], [10.964, 2.382, 3.937], [6.785, 10.682, 0.67], [1.193, 4.781, 2.361], [5.51, 7.561, 9.325], [2.526, 2.976, 6.702], [10.86, 8.152, 3.063], [8.877, 5.574, 8.172], [5.512, 0.375, 9.469], [2.889, 9.315, 9.149], [8.778, 6.485, 5.126], [5.023, 2.736, 8.205], [5.195, 2.189, 0.734], [3.746, 3.93, 1.87], [7.806, 10.037, 7.375], [6.836, 4.042, 1.099], [0.626, 10.433, 10.323], [3.1, 10.729, 0.281], [1.208, 3.602, 11.006], [3.998, 4.15, 10.404], [5.267, 2.633, 5.023]]}}, "run_times": ["melt and quench on the learned potential PET-MAD-S 1.6 (with VASP's single points, to correct its pressure), 6 runs (100 atoms): 3,581 to 4,133 s each on 4 vCPUs (Intel Xeon).", "r²SCAN+rVV10 relaxation in VASP, 6 runs (100 atoms): 363 to 1,317 s each on 16 vCPUs (AMD EPYC, Intel Xeon).", "r²SCAN response to a field in VASP, 4 runs (100 atoms): 1,412 to 2,972 s each on 16 vCPUs (AMD EPYC, Intel Xeon).", "r²SCAN+rVV10 force constants in VASP, 4 runs (100 atoms): 551 to 1,227 s each on 16 vCPUs (AMD EPYC, Intel Xeon).", "r²SCAN+rVV10 elastic constants in VASP, 6 runs (100 atoms): 739 to 1,664 s each on 16 vCPUs (AMD EPYC).", "HSE06 levels in VASP, 4 runs (100 atoms): 163 to 341 s each on 16 vCPUs (AMD EPYC, Intel Xeon).", "r²SCAN optical spectrum in VASP, 4 runs (100 atoms): 434 to 813 s each on 16 vCPUs (AMD EPYC, Intel Xeon)."]}